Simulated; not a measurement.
{"formula": "AsTe2", "space_group": "P-3m1", "property": "Bader charges", "method": {"name": "r²SCAN+rVV10, with Bader's analysis of the density", "program": "our DFT code", "known_error": "In our tests on over 100 crystals, our DFT code's and VASP's mean charges of an element differed by 0.01 e in the median, and by about 0.3 e at most, in perchlorates, where our DFT code's match a calculation with all the electrons."}, "notes": ["A Bader charge is not an oxidation state: in a salt it's usually smaller, and in an alloy it also counts how the atoms share the space.", "Our own script averages the atoms' charges, and gives any maximum of the density on a bond between two like atoms of a non-metal or metalloid to those atoms.", "Electrons between the atoms, as in an electride, count as an atom's unless the density has a maximum there.", "The values leave out spin–orbit coupling."], "values": {"mean_charges_e": {"As": 0.04, "Te": -0.02}, "mean_basin_volumes_Å3": {"As": 21.9, "Te": 30.4}}, "structure": {"cell": {"a": 4.197, "c": 5.42}, "sites": [["As", "1a", 0, 0, 0], ["Te", "2d", "1/3", "2/3", 0.3025]], "relaxed_in": "r²SCAN+rVV10", "starting_structure": "a calculated one from the Alexandria database"}, "ground_state": {"method": "r²SCAN+rVV10", "program": "our DFT code", "energy_above_hull_meV_per_atom": 86, "magnetic_order": "none"}, "notes_on_the_results": {"notes": ["The remaining notes are on the crystal's structure and ground state.", "Another structure of this formula, one built by analogy with a form of AsS₂, in space group P2_1, whose strongest bonds, judged by their lengths, form chains, lies 38 meV per atom below the crystal."]}, "run_times": {"this_property": ["Our DFT code, r²SCAN+rVV10 single point with Bader charges (3 atoms, 2,916 k-points): 15 s on 4 vCPUs (AMD EPYC)."]}}